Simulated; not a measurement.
{"formula": "LiTl2SbS4", "space_group": "I-4", "property": "band gap", "method": {"name": "HSE06, without phonons or spin–orbit coupling, but for the values that name the coupling", "program": "dft", "known_error": "In our tests on 150 semiconductors to which it gave 1 to 4 eV, HSE06 missed the measured gap by 0.3 eV on average, and was up to about 1 eV too narrow in ionic ones."}, "notes": ["HSE06's band edges were sought on its k-mesh, at points where the ground state's bands lie at or near their edges, and where its own levels pointed to a narrower gap. So a place that symmetry doesn't fix is usually taken from those bands, and is only rough.", "The change that spin–orbit coupling makes to the gap is from HSE06 made self-consistent with it.", "In our tests on 16 gaps under 4 eV, HSE06 with the coupling was 0.2 eV narrower than measured on average, and it can be 1 eV narrower in an ionic crystal.", "Coordinates of k are in the reciprocal axes of the conventional cell."], "values": {"band_gap_eV": 2.45, "gap_type": "indirect", "valence_top_at": "near k = (0, 0, 0.72)", "conduction_bottom_at": "zone-boundary point k = (0.5, 0.5, 0.5)", "least_direct_gap_eV": 2.68, "least_direct_gap_at": "near k = (0, 0, 0.79)", "band_gap_with_spin_orbit_eV": 2.38, "least_direct_gap_with_spin_orbit_eV": 2.63}, "structure": {"cell": {"a": 7.291, "c": 7.956}, "sites": [["Li", "2a", 0, 0, 0], ["Tl", "2b", 0, 0, 0.5], ["Tl", "2c", 0, 0.5, 0.25], ["Sb", "2d", 0, 0.5, 0.75], ["S", "8g", 0.1539, 0.2734, 0.9053]], "relaxed_in": "r²SCAN+rVV10", "starting_structure": "a calculated one from the Alexandria database"}, "ground_state": {"method": "r²SCAN+rVV10", "program": "dft", "energy_above_hull_meV_per_atom": 34, "band_gap_eV": 1.92, "band_gap_with_spin_orbit_eV": 1.86, "magnetic_order": "none"}, "run_times": {"this_property": ["HSE06 single point with band energies, 2 runs (8 atoms): 11 s (3×3×3 k-mesh, bands at 3 k-points) and 22 s (4×4×4 k-mesh, bands at 5 k-points) on 16 vCPUs (Intel Xeon).", "HSE06+SOC single point with band energies (8 atoms, 3×3×3 k-mesh, bands at 3 k-points): 91 s on 16 vCPUs (Intel Xeon).", "Together these used 33 vCPU-minutes."]}}